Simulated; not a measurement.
{"formula": "CaMg3SiN4", "space_group": "I4_1/a", "property": "point defect", "of": {"defect": "P on Si's site"}, "method": {"name": "r²SCAN supercell at one k-point, searched from several starting structures in PBEsol, corrected for its size, and set against HSE06's band edges", "program": "VASP 6.6.1, with our DFT code for the band edges and the permittivity, and pydefect 0.10.1 for the correction"}, "notes": ["Charges from +1 to −1 were calculated, in a supercell of 72 atoms whose images lie 10.5 Å apart. There, at one mean-value k-point, away from Γ, VASP relaxed eleven defect structures with PBEsol, and then, with r²SCAN, the best at each charge that the defect held. A relaxation stops, often at its first step in the second functional, once it is predicted to gain under 4 meV more in the first or 8 meV in the second, and that gain is counted. One that runs out of steps may have up to 50 meV left. The size correction (after Kumagai and Oba) uses a static permittivity of 12.6 to 15.0 by axis.", "The remaining notes are on the crystal's structure and ground state.", "The gap in r²SCAN is typically 20 to 30% too narrow, by our tests."], "caution": "Some of these results are doubtful; see the notes after them.", "values": {"host_band_gap_eV": 3.7, "stable_charges": [1, 0], "transition_levels": [{"charges": "+1/0", "above_valence_band_eV": 3.5, "below_conduction_band_eV": 0.21}], "formation_energy_with_fermi_level_at_valence_band_top_eV": {"+1": -2.1, "0": 1.4, "-1": 5.19}, "formation_energy_with_fermi_level_in_mid_gap_eV": -0.25, "growth_for_these_energies": {"favours_the_defect": "most", "chemical_potentials_from_elements_at_0_K_eV": {"P": -1.53, "Si": -2.33}, "in_equilibrium_with": ["solid Mg₃N₂ from the Materials Project", "solid CaMg₂P₂ (structure by analogy)", "solid Ca₂PN₃ from the Materials Project", "solid Mg₂PN₃ from the Materials Project"]}, "unpaired_electrons": {"+1": 0, "0": 1}, "capture_of_a_carrier": {"charge_before": 0, "captures": "hole", "zero_phonon_line_eV": 3.5, "relaxation_energy_eV": 1.05, "mean_phonon_energy_meV": 60, "huang_rhys_factor": 17.5, "classical_barrier_to_nonradiative_capture_eV": 1.43, "emission_peak_if_radiative_eV": 2.45, "emission_width_at_300_K_eV": 0.65}}, "structure": {"origin_choice": 2, "cell": {"a": 11.376, "c": 13.413}, "sites": [["Ca", "16f", 0.2255, 0.0148, 0.4037], ["Mg", "16f", 0.0067, 0.3841, 0.3221], ["Mg", "16f", 0.0155, 0.0886, 0.0605], ["Mg", "16f", 0.0294, 0.094, 0.5612], ["Si", "16f", 0.0399, 0.0693, 0.8032], ["N", "16f", 0.0398, 0.3992, 0.9137], ["N", "16f", 0.0539, 0.4289, 0.699], ["N", "16f", 0.0877, 0.4226, 0.1843], ["N", "16f", 0.0992, 0.42, 0.4537]], "relaxed_in": "r²SCAN", "starting_structure": "a measured one from the Crystallography Open Database"}, "ground_state": {"method": "r²SCAN", "program": "our DFT code", "energy_above_hull_meV_per_atom": 0, "magnetic_order": "none"}, "notes_on_the_results": {"notes": ["Aligned by the mean electrostatic potential, HSE06's valence-band top lies 0.58 eV below r²SCAN's, and its conduction-band bottom 0.02 eV above r²SCAN's, whose gap is 3.10 eV with the supercell's settings. Unless it is said below, a deep level stays put while those edges move, so its depth changes by that edge's shift.", "No negative state was found to be stable in the gap (though the crossing (0/−1) lies only 0.09 eV inside the conduction band).", "At a charge of +1, it has 4 N at 1.67 Å, where Si had 4 N at 1.76 Å. At a charge of 0, with one unpaired electron and 54% of the atoms' spin on four N, it has 4 N at 1.66 Å, where Si had 4 N at 1.76 Å.", "At a charge of 0 the defect can capture a hole from the valence-band top, which frees 3.50 eV. The atoms then move, by 2.3 amu^½ Å in mass-weighted distance, and give 1.05 eV to phonons, so the emission peaks at 2.45 eV. Of that relaxation, 0.20 eV is the correction for the cell's size, mostly for the ions' polarisation beyond it. The motion and its forces are only those within the cell. By the forces that set off that motion, the phonons' mean energy is 60 meV, and so the Huang–Rhys factor is 18. That makes the band 0.59 eV wide at half its height in the cold, and 0.65 eV at 300 K. The two states' parabolas cross 1.4 eV up, which is the classical barrier to capture without light. Any error in HSE06's gap passes into these energies. Stiff modes rule the phonons' mean energy, so the Huang–Rhys factor is a lower bound. The hole is taken from its band's edge, though by this method it first traps itself in this crystal, by 0.24 eV, which would lower the zero-phonon line by as much. In our tests in GaN, this method's emission peaks were 0.15 to 0.9 eV too low.", "N₂ is taken as no richer than at 1000 K and 1 bar, and all else is at 0 K. With the Fermi level less than 2.10 eV above the valence-band top its energy is below zero, so it would form until it had pushed the Fermi level back.", "Only the nearest neighbours are listed, so longer bonds may be left out. HSE06 often makes so wide a gap too narrow, by a few tenths of an eV or, in the widest, by over 2 eV, so levels may lie further from one edge or both than is given, and one just inside the true gap may be missed. The edges' error also passes into the formation energies of charged states, and of those with a shallow or localised carrier."], "on_the_method": {"known_error": "Twenty donors' levels were 0.15 eV from measured ones on average, but the seven deeper than 0.1 eV were 0.4 off and the worst 1.4; formation energies were 0.5 eV off for Schottky and Frenkel pairs, nearly all in halides, and a like calculation of neutral oxygen vacancies was 0.8 eV off."}}, "run_times": {"this_property": ["Our DFT code, r²SCAN single point (72 atoms, 16 k-points): 9 s on 16 vCPUs (AMD EPYC).", "Our DFT code, HSE06 single point with band energies (72 atoms, 2×2×2 k-mesh, bands at 1 k-point): 2.9 min on 32 vCPUs (AMD EPYC).", "Our DFT code, r²SCAN single point with band energies (72 atoms, 3×3×3 k-mesh, bands at 4 k-points): 15 s on 16 vCPUs (AMD EPYC).", "Our DFT code, r²SCAN DFPT Γ-point phonons, permittivity and Born charges with their ground state (72 atoms, 16 k-points, further k-points of its own for the field's response): 6.1 min on 16 vCPUs (AMD EPYC).", "pydefect, finite-size charge corrections, 12 runs: 2 s each on 4 vCPUs (AMD EPYC), summing to 24 s.", "Its runs, timed or not, include those on the perfect crystal, and any on an element, but not those behind its hull of competing phases."]}}